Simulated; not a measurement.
{"formula": "Cs2Rh3S4", "space_group": "Fmmm", "property": "relaxed structure and formation energy", "method": {"name": "r²SCAN+rVV10", "program": "dft", "known_error": "On compounds with a large volume per atom in our tests, it missed measured formation enthalpies by 0.06 eV per atom and volumes by 1.7% on average. Its competing phases and elements may have used any of our builds. Put on one zero, their energies agreed within 0.13 meV per atom in nine of ten, but about one magnetic run in fifty ended in another state."}, "notes": ["A learned potential took the relaxation's first steps, and DFT finished it. No distortion of lower symmetry was looked for, except any that an order of spins or orbitals brings, so the crystal may be unstable against one.", "The hull is built from a list of measured and predicted phases of these elements, in the same method. Most of those were relaxed by a learned potential and then loosely by DFT, which in a few left the potential's cell as it was.", "In our tests the cohesive energies of 22 transition metals missed by 0.4 eV per atom on average, and a compound carries its elements' errors in proportion.", "A label such as Rh1 counts that element's sites, in the structure's order.", "The formation energy is relative to bcc Cs, fcc Rh and orthorhombic S₈.", "Our list of phases has no other structure of this formula, so none was compared.", "Its gap is called direct or indirect in the zone of the magnetic cell, which is twice as large as the crystal's primitive cell and folds its bands.", "The calculation leaves out spin–orbit coupling, which is strong on Rh, and can change or remove the moments, and with them the order and any gap.", "r²SCAN+rVV10 can choose the wrong magnetic order, or give one to a crystal that really has none."], "caution": "Some of these results are doubtful; see the notes after them.", "structure": {"cell": {"a": 6.035, "b": 10.325, "c": 14.508}, "sites": [["Cs", "8i", 0, 0, 0.3369], ["Rh", "4a", 0, 0, 0], ["Rh", "8e", 0.25, 0.25, 0], ["S", "16m", 0, 0.1674, 0.1076]], "relaxed_in": "r²SCAN+rVV10", "before_relaxation": {"source": "a calculated one from the Alexandria database", "space_group": "Fmmm", "cell": {"a": 6.126, "b": 10.2, "c": 15.209}, "sites": [["Cs", "8i", 0, 0, 0.3392], ["Rh", "4a", 0, 0, 0], ["Rh", "8e", 0.25, 0.25, 0], ["S", "16m", 0, 0.1693, 0.1041]]}}, "values": {"formation_energy_eV_per_atom": -0.853, "energy_above_hull_meV_per_atom": 0, "cohesive_energy_eV_per_atom": 4.33, "band_gap_eV": 0.26, "gap_is_direct": false, "least_direct_gap_eV": 0.54, "density_g_per_cm3": 5.16, "volume_Å3_per_atom": 25.11, "magnetic_order": "antiferromagnetic", "kind_of_order_is_decided_in_this_method": false, "net_moment_μB_per_formula_unit": 0.0, "dimensions_of_bonding": 3, "is_polar": false, "nearest_neighbours_Å": {"Rh–S": 2.33, "Cs–S": 3.53}, "neighbours": {"Cs": "8 S (2 at 3.53, 4 at 3.57 and 2 at 3.75 Å)", "Rh1": "4 S at 2.33 Å and 4 Rh at 2.99 Å [RhS₄ square, angles 84 to 96°]", "Rh2": "4 S at 2.33 Å and 4 Rh (2 at 2.99 and 2 at 3.02 Å) [RhS₄ square, angles 84 to 96°]", "S": "3 Rh at 2.33 Å and 4 Cs (1 at 3.53, 2 at 3.57 and 1 at 3.75 Å)"}, "shortest_distances_of_other_pairs_Å": {"Cs–Rh": 3.81, "Cs–Cs": 3.93}, "lowest_mixture_of_other_formulas": [{"formula": "Rh17S15", "space_group": "Pm-3m", "share_of_atoms": 0.508, "formation_energy_eV_per_atom": -0.563, "structure_is_from": "the Materials Project"}, {"formula": "Cs2S", "space_group": "Pnma", "share_of_atoms": 0.302, "formation_energy_eV_per_atom": -1.279, "structure_is_from": "the Materials Project"}, {"formula": "CsRh3S5", "space_group": "C2/m", "share_of_atoms": 0.191, "formation_energy_eV_per_atom": -0.765, "structure_is_by_analogy": true}], "energy_above_that_mixture_meV_per_atom": -36}, "notes_on_the_results": {"notes": ["Through its 4 S, each Rh shares edges with 4 Rh. That count leaves out Cs.", "The magnetic order is undecided, since the lowest states are too close to rank with confidence.", "Calculated moments can open a gap as narrow as this crystal's in one that is really a metal, as r²SCAN's do in TaSe₂, though a real gap may also be wider."]}, "run_times": {"relaxation_and_ground_state": ["The learned potential PET-MAD, first guess at the structure, which DFT may not use (9 atoms): 13 s on 4 vCPUs (Intel Xeon).", "r²SCAN+rVV10 single point, 5 runs (9 atoms): from 8 s (84 k-points, light settings) to 22 s (84 k-points, spin-polarised, light settings) on 4 vCPUs (Intel Xeon), summing to 74 s.", "r²SCAN+rVV10 single point, 12 runs (spin-polarised): from 6 s (9 atoms, 192 k-points) to 28 s (18 atoms, 96 k-points) on 16 vCPUs, summing to 2.7 min.", "r²SCAN+rVV10 relaxation, 3 runs (spin-polarised): from 5 s (9 atoms, 84 k-points, 2 steps) to 37 s (18 atoms, 48 k-points, 6 steps) on 16 vCPUs, summing to 54 s.", "r²SCAN+rVV10 single point, 2 runs (9 atoms, 84 k-points, spin-polarised, light settings): 53 to 54 s each on 4 vCPUs (Intel Xeon).", "r²SCAN+rVV10 single point (18 atoms, 42 k-points, spin-polarised, light settings): 27 s on 16 vCPUs (AMD EPYC).", "r²SCAN+rVV10 single point with band energies, 2 runs (18 atoms, 96 k-points, spin-polarised): 22 s (bands at 34 k-points) and 49 s (bands at 71 k-points) on 16 vCPUs (Intel Xeon).", "Together these used 96 vCPU-minutes."]}}